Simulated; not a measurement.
{"material": "amorphous Al₀.₈La₀.₂O₁.₀₉N₀.₂₇ on GaN", "family": "amorphous insulators on GaN and silicon carbide", "design": {"channel": "GaN", "host": "Al", "guest": "La", "share": 0.2, "nitrogen": 0.2}, "what": "one periodic stack of amorphous Al₀.₈La₀.₂O₁.₀₉N₀.₂₇ and GaN(0001), with two interfaces", "formula": "Al44Ga120La11H18N137O66", "method": "Quenched from the melt with the learned potential PET-MAD, and partly relaxed in r²SCAN with the channel's inner planes held. The barriers use this stack's line-up, HSE06 edges for the channel, and dielectric-dependent PBE0 edges for the vibrating glass. The channel is two mirrored halves, whose backs are capped with hydrogen and face each other across a gap.", "check_against_measurements": {"summary": "Barriers for holes were compared with 18 photoemission values from three groups, mostly of simple oxides on GaN. A change of insulator within one group's values was 0.63 eV off, against 1.03 eV for predicting no change, but among the metal oxides alone it was hardly better than predicting no change. Barriers for electrons failed the same check (1.6 eV off, no better than no change), and oxynitrides, the interface's own dipole and the other properties are unchecked.", "properties": {"barrier for holes": {"bar": "missed, with an error in a change of 0.63 eV, where 0.5 was allowed and predicting no change gives 1.03", "least_change_taken_as_resolved": "0.65 eV"}}, "failed": {"barrier for electrons": "an error in a change of 1.63 eV, against a bar of 0.50 and 1.60 for predicting no change"}}, "known_limit": "Against 12 measured cases on GaN and SiC, ten of this method's conduction edges were within about 0.8 eV, as often high as low. MgO's was about 3 eV too low, and that of an oxide of Al and Ti 1.5 eV too high. So a change in the barrier for electrons between insulators was no better than predicting none.", "caveats": ["By our own rule, a cell is partly crystallised if its cations' strongest Bragg peak is over half a perfect crystal's. Glassy ones have 0.15 to 0.4 of it, and some lie between.", "The hybrid's gaps of these glasses can miss those of real films by about 2 eV either way. Silica's is 9.9 eV against a measured 8.9 (Afanas'ev and Stesmans, 2000), and MgO's barriers on GaN are 2.3 eV for holes and 0.1 for electrons, against a measured 1.2 and 2.8 (Supardan and colleagues, 2019)."], "against_photoemission": "This very pair wasn't compared. In the check's Al₂O₃ on GaN, the insulator's conduction edge over the channel's valence edge is 0.13 eV above the median of 3 series of measurements (whose values span 0.8 eV), and the barrier for holes is within 0.1 eV of the median of 2 series of measurements (whose values span 0.8 eV). Nitrogen moves the valence edge, and this design may miss by another amount.", "quench_ps": 13.8, "partly_crystallised": false, "strongest_bragg_peak_of_the_cations": 0.21, "barriers_ev": {"electrons": 1.389, "holes": 0.754}, "r2scan_gap_at_one_k_point_ev": 0.035, "largest_force_left_ev_angstrom": 0.047, "structure_from_learned_potential": {"lattice_angstrom": [[9.567, 5.524, 0.0], [-9.567, 5.524, 0.0], [0.0, 0.0, 47.362]], "sites_fractional": [["Ga", 0.0063, 0.4982, 0.594], ["Ga", 0.1808, 0.8387, 0.5947], ["Ga", 0.0018, 0.9975, 0.5923], ["Ga", 0.1702, 0.3319, 0.5958], ["Ga", 0.3336, 0.6652, 0.5827], ["Ga", 0.3314, 0.167, 0.594], ["Ga", 0.5081, 0.5022, 0.5854], ["Ga", 0.6614, 0.8254, 0.5912], ["Ga", 0.5046, 0.0048, 0.5901], ["Ga", 0.6708, 0.3325, 0.5928], ["Ga", 0.8507, 0.6633, 0.5941], ["Ga", 0.8376, 0.1658, 0.5905], ["N", 0.1676, 0.6669, 0.5783], ["N", 0.3387, 0.0047, 0.5783], ["N", 0.1673, 0.1665, 0.5792], ["N", 0.3375, 0.4983, 0.5791], ["N", 0.5005, 0.8349, 0.5775], ["N", 0.5021, 0.332, 0.5795], ["N", 0.6795, 0.6661, 0.579], ["N", 0.83, 0.9929, 0.5788], ["N", 0.6715, 0.1682, 0.5785], ["N", 0.839, 0.4952, 0.579], ["N", 0.01, 0.8342, 0.5799], ["N", 0.0065, 0.3341, 0.5792], ["Ga", 0.1632, 0.6669, 0.5367], ["Ga", 0.3327, 0.0002, 0.5376], ["Ga", 0.1667, 0.1665, 0.5381], ["Ga", 0.3317, 0.4966, 0.5359], ["Ga", 0.5022, 0.836, 0.5357], ["Ga", 0.4999, 0.3303, 0.5371], ["Ga", 0.6708, 0.6683, 0.5369], ["Ga", 0.834, 0.9997, 0.5374], ["Ga", 0.6679, 0.1676, 0.5371], ["Ga", 0.8342, 0.4994, 0.5379], ["Ga", 0.0015, 0.8338, 0.5383], ["Ga", 0.0013, 0.3343, 0.538], ["N", 0.0, 0.5, 0.5241], ["N", 0.1667, 0.8333, 0.5241], ["N", 0.0, 0.0, 0.5241], ["N", 0.1667, 0.3333, 0.5241], ["N", 0.3333, 0.6667, 0.5241], ["N", 0.3333, 0.1667, 0.5241], ["N", 0.5, 0.5, 0.5241], ["N", 0.6667, 0.8333, 0.5241], ["N", 0.5, 0.0, 0.5241], ["N", 0.6667, 0.3333, 0.5241], ["N", 0.8333, 0.6667, 0.5241], ["N", 0.8333, 0.1667, 0.5241], ["Ga", 0.0, 0.5, 0.4827], ["Ga", 0.1667, 0.8333, 0.4827], ["Ga", 0.0, 0.0, 0.4827], ["Ga", 0.1667, 0.3333, 0.4827], ["Ga", 0.3333, 0.6667, 0.4827], ["Ga", 0.3333, 0.1667, 0.4827], ["Ga", 0.5, 0.5, 0.4827], ["Ga", 0.6667, 0.8333, 0.4827], ["Ga", 0.5, 0.0, 0.4827], ["Ga", 0.6667, 0.3333, 0.4827], ["Ga", 0.8333, 0.6667, 0.4827], ["Ga", 0.8333, 0.1667, 0.4827], ["N", 0.1667, 0.6667, 0.4692], ["N", 0.3333, 1.0, 0.4692], ["N", 0.1667, 0.1667, 0.4692], ["N", 0.3333, 0.5, 0.4692], ["N", 0.5, 0.8333, 0.4692], ["N", 0.5, 0.3333, 0.4692], ["N", 0.6667, 0.6667, 0.4692], ["N", 0.8333, 1.0, 0.4692], ["N", 0.6667, 0.1667, 0.4692], ["N", 0.8333, 0.5, 0.4692], ["N", 0.0, 0.8333, 0.4692], ["N", 1.0, 0.3333, 0.4692], ["Ga", 0.1667, 0.6667, 0.4279], ["Ga", 0.3333, 1.0, 0.4279], ["Ga", 0.1667, 0.1667, 0.4279], ["Ga", 0.3333, 0.5, 0.4279], ["Ga", 0.5, 0.8333, 0.4279], ["Ga", 0.5, 0.3333, 0.4279], ["Ga", 0.6667, 0.6667, 0.4279], ["Ga", 0.8333, 1.0, 0.4279], ["Ga", 0.6667, 0.1667, 0.4279], ["Ga", 0.8333, 0.5, 0.4279], ["Ga", 0.0, 0.8333, 0.4279], ["Ga", 1.0, 0.3333, 0.4279], ["N", 0.0, 0.5, 0.4144], ["N", 0.1667, 0.8333, 0.4144], ["N", 0.0, 0.0, 0.4144], ["N", 0.1667, 0.3333, 0.4144], ["N", 0.3333, 0.6667, 0.4144], ["N", 0.3333, 0.1667, 0.4144], ["N", 0.5, 0.5, 0.4144], ["N", 0.6667, 0.8333, 0.4144], ["N", 0.5, 0.0, 0.4144], ["N", 0.6667, 0.3333, 0.4144], ["N", 0.8333, 0.6667, 0.4144], ["N", 0.8333, 0.1667, 0.4144], ["Ga", 0.0, 0.5, 0.3731], ["Ga", 0.1667, 0.8333, 0.3731], ["Ga", 0.0, 0.0, 0.3731], ["Ga", 0.1667, 0.3333, 0.3731], ["Ga", 0.3333, 0.6667, 0.3731], ["Ga", 0.3333, 0.1667, 0.3731], ["Ga", 0.5, 0.5, 0.3731], ["Ga", 0.6667, 0.8333, 0.3731], ["Ga", 0.5, 0.0, 0.3731], ["Ga", 0.6667, 0.3333, 0.3731], ["Ga", 0.8333, 0.6667, 0.3731], ["Ga", 0.8333, 0.1667, 0.3731], ["N", 0.1667, 0.6667, 0.3595], ["N", 0.3333, 1.0, 0.3595], ["N", 0.1667, 0.1667, 0.3595], ["N", 0.3333, 0.5, 0.3595], ["N", 0.5, 0.8333, 0.3595], ["N", 0.5, 0.3333, 0.3595], ["N", 0.6667, 0.6667, 0.3595], ["N", 0.8333, 1.0, 0.3595], ["N", 0.6667, 0.1667, 0.3595], ["N", 0.8333, 0.5, 0.3595], ["N", 0.0, 0.8333, 0.3595], ["N", 1.0, 0.3333, 0.3595], ["H", 0.3333, 1.0, 0.338], ["H", 0.1667, 0.1667, 0.338], ["H", 0.3333, 0.5, 0.338], ["H", 0.5, 0.8333, 0.338], ["H", 0.6667, 0.6667, 0.338], ["H", 0.6667, 0.1667, 0.338], ["H", 0.8333, 0.5, 0.338], ["H", 0.0, 0.8333, 0.338], ["H", 1.0, 0.3333, 0.338], ["Ga", 0.0031, 0.5054, 0.0018], ["Ga", 0.1722, 0.8354, 0.0005], ["Ga", 0.0068, 0.0037, 0.0028], ["Ga", 0.1713, 0.3357, 0.9998], ["Ga", 0.3422, 0.6723, 0.0006], ["Ga", 0.3356, 0.1691, 0.0029], ["Ga", 0.5041, 0.5057, 0.997], ["Ga", 0.6742, 0.8399, 0.001], ["Ga", 0.5047, 0.0036, 0.0008], ["Ga", 0.6633, 0.3348, 0.0014], ["Ga", 0.8378, 0.669, 0.9982], ["Ga", 0.8374, 0.1722, 0.0036], ["N", 0.1727, 0.669, 0.0136], ["N", 0.3369, 0.0013, 0.014], ["N", 0.1702, 0.1712, 0.0145], ["N", 0.3368, 0.5028, 0.0122], ["N", 0.5075, 0.8388, 0.014], ["N", 0.4991, 0.34, 0.014], ["N", 0.6712, 0.6705, 0.0123], ["N", 0.84, 0.0055, 0.0146], ["N", 0.6684, 0.1705, 0.0146], ["N", 0.8333, 0.5015, 0.0133], ["N", 0.0054, 0.8348, 0.0137], ["N", 0.0068, 0.3394, 0.0132], ["Ga", 0.1679, 0.6672, 0.0552], ["Ga", 0.3336, 0.9996, 0.0554], ["Ga", 0.1671, 0.1675, 0.0558], ["Ga", 0.3345, 0.5003, 0.0544], ["Ga", 0.5012, 0.8341, 0.0553], ["Ga", 0.5001, 0.3352, 0.0552], ["Ga", 0.6671, 0.6665, 0.0542], ["Ga", 0.8338, 1.0, 0.0559], ["Ga", 0.6661, 0.1671, 0.0557], ["Ga", 0.833, 0.5005, 0.0549], ["Ga", 0.0004, 0.8326, 0.0551], ["Ga", 0.0018, 0.3347, 0.0553], ["N", 0.0, 0.5, 0.0684], ["N", 0.1667, 0.8333, 0.0684], ["N", 0.0, 0.0, 0.0684], ["N", 0.1667, 0.3333, 0.0684], ["N", 0.3333, 0.6667, 0.0684], ["N", 0.3333, 0.1667, 0.0684], ["N", 0.5, 0.5, 0.0684], ["N", 0.6667, 0.8333, 0.0684], ["N", 0.5, 0.0, 0.0684], ["N", 0.6667, 0.3333, 0.0684], ["N", 0.8333, 0.6667, 0.0684], ["N", 0.8333, 0.1667, 0.0684], ["Ga", 0.0, 0.5, 0.1097], ["Ga", 0.1667, 0.8333, 0.1097], ["Ga", 0.0, 0.0, 0.1097], ["Ga", 0.1667, 0.3333, 0.1097], ["Ga", 0.3333, 0.6667, 0.1097], ["Ga", 0.3333, 0.1667, 0.1097], ["Ga", 0.5, 0.5, 0.1097], ["Ga", 0.6667, 0.8333, 0.1097], ["Ga", 0.5, 0.0, 0.1097], ["Ga", 0.6667, 0.3333, 0.1097], ["Ga", 0.8333, 0.6667, 0.1097], ["Ga", 0.8333, 0.1667, 0.1097], ["N", 0.1667, 0.6667, 0.1232], ["N", 0.3333, 1.0, 0.1232], ["N", 0.1667, 0.1667, 0.1232], ["N", 0.3333, 0.5, 0.1232], ["N", 0.5, 0.8333, 0.1232], ["N", 0.5, 0.3333, 0.1232], ["N", 0.6667, 0.6667, 0.1232], ["N", 0.8333, 1.0, 0.1232], ["N", 0.6667, 0.1667, 0.1232], ["N", 0.8333, 0.5, 0.1232], ["N", 0.0, 0.8333, 0.1232], ["N", 1.0, 0.3333, 0.1232], ["Ga", 0.1667, 0.6667, 0.1645], ["Ga", 0.3333, 1.0, 0.1645], ["Ga", 0.1667, 0.1667, 0.1645], ["Ga", 0.3333, 0.5, 0.1645], ["Ga", 0.5, 0.8333, 0.1645], ["Ga", 0.5, 0.3333, 0.1645], ["Ga", 0.6667, 0.6667, 0.1645], ["Ga", 0.8333, 1.0, 0.1645], ["Ga", 0.6667, 0.1667, 0.1645], ["Ga", 0.8333, 0.5, 0.1645], ["Ga", 0.0, 0.8333, 0.1645], ["Ga", 1.0, 0.3333, 0.1645], ["N", 0.0, 0.5, 0.178], ["N", 0.1667, 0.8333, 0.178], ["N", 0.0, 0.0, 0.178], ["N", 0.1667, 0.3333, 0.178], ["N", 0.3333, 0.6667, 0.178], ["N", 0.3333, 0.1667, 0.178], ["N", 0.5, 0.5, 0.178], ["N", 0.6667, 0.8333, 0.178], ["N", 0.5, 0.0, 0.178], ["N", 0.6667, 0.3333, 0.178], ["N", 0.8333, 0.6667, 0.178], ["N", 0.8333, 0.1667, 0.178], ["Ga", 0.0, 0.5, 0.2193], ["Ga", 0.1667, 0.8333, 0.2193], ["Ga", 0.0, 0.0, 0.2193], ["Ga", 0.1667, 0.3333, 0.2193], ["Ga", 0.3333, 0.6667, 0.2193], ["Ga", 0.3333, 0.1667, 0.2193], ["Ga", 0.5, 0.5, 0.2193], ["Ga", 0.6667, 0.8333, 0.2193], ["Ga", 0.5, 0.0, 0.2193], ["Ga", 0.6667, 0.3333, 0.2193], ["Ga", 0.8333, 0.6667, 0.2193], ["Ga", 0.8333, 0.1667, 0.2193], ["N", 0.1667, 0.6667, 0.2329], ["N", 0.3333, 1.0, 0.2329], ["N", 0.1667, 0.1667, 0.2329], ["N", 0.3333, 0.5, 0.2329], ["N", 0.5, 0.8333, 0.2329], ["N", 0.5, 0.3333, 0.2329], ["N", 0.6667, 0.6667, 0.2329], ["N", 0.8333, 1.0, 0.2329], ["N", 0.6667, 0.1667, 0.2329], ["N", 0.8333, 0.5, 0.2329], ["N", 0.0, 0.8333, 0.2329], ["N", 1.0, 0.3333, 0.2329], ["H", 0.3333, 1.0, 0.2544], ["H", 0.1667, 0.1667, 0.2544], ["H", 0.3333, 0.5, 0.2544], ["H", 0.5, 0.8333, 0.2544], ["H", 0.6667, 0.6667, 0.2544], ["H", 0.6667, 0.1667, 0.2544], ["H", 0.8333, 0.5, 0.2544], ["H", 0.0, 0.8333, 0.2544], ["H", 1.0, 0.3333, 0.2544], ["Al", 0.424, 0.8153, 0.7359], ["Al", 0.7601, 0.4855, 0.6516], ["O", 0.7204, 0.8893, 0.9612], ["Al", 0.3764, 0.252, 0.8925], ["Al", 0.1892, 0.3479, 0.6715], ["O", 0.292, 0.5318, 0.9176], ["O", 0.758, 0.7782, 0.7051], ["O", 0.8679, 0.8778, 0.9135], ["O", 0.3915, 0.7289, 0.8517], ["Al", 0.8264, 0.2228, 0.8951], ["N", 0.5076, 0.0071, 0.9592], ["La", 0.1529, 0.0721, 0.6964], ["O", 0.0208, 0.0053, 0.9624], ["N", 0.2052, 0.0488, 0.8115], ["O", 0.9445, 0.3519, 0.7248], ["Al", 0.1679, 0.2039, 0.7694], ["Al", 0.065, 0.8703, 0.7636], ["O", 0.6592, 0.2374, 0.7192], ["Al", 0.651, 0.1391, 0.8087], ["Al", 0.4461, 0.8273, 0.8198], ["Al", 0.0961, 0.2107, 0.8755], ["O", 0.5784, 0.8107, 0.7395], ["O", 0.8846, 0.0112, 0.8196], ["O", 0.4963, 0.757, 0.792], ["O", 0.6132, 0.3137, 0.9635], ["O", 0.9918, 0.5078, 0.9612], ["O", 0.6681, 0.6883, 0.8204], ["N", 0.6134, 0.9948, 0.8326], ["O", 0.8045, 0.5536, 0.8513], ["La", 0.9773, 0.8143, 0.8754], ["Al", 0.9572, 0.2005, 0.7185], ["O", 0.0438, 0.6951, 0.7718], ["O", 0.0074, 0.8396, 0.6766], ["Al", 0.8598, 0.6243, 0.7623], ["La", 0.493, 0.5485, 0.7816], ["La", 0.738, 0.8962, 0.783], ["N", 0.8442, 0.5781, 0.7242], ["Al", 0.0152, 0.6752, 0.9457], ["Al", 0.6654, 0.1093, 0.7436], ["O", 0.1184, 0.2427, 0.8032], ["Al", 0.8334, 0.407, 0.8476], ["O", 0.6724, 0.5377, 0.6749], ["O", 0.3187, 0.1422, 0.963], ["O", 0.3061, 0.3358, 0.6934], ["Al", 0.3512, 0.8371, 0.9459], ["O", 0.8834, 0.8011, 0.7657], ["O", 0.8432, 0.16, 0.6298], ["N", 0.0104, 0.1817, 0.6825], ["Al", 0.2066, 0.6298, 0.7077], ["N", 0.1571, 0.3171, 0.6344], ["O", 0.7755, 0.0621, 0.7238], ["Al", 0.8275, 0.405, 0.7143], ["N", 0.8753, 0.6533, 0.6337], ["O", 0.0786, 0.0577, 0.8595], ["O", 0.9815, 0.7844, 0.8232], ["O", 0.5085, 0.5278, 0.9579], ["Al", 0.1696, 0.8659, 0.8237], ["O", 0.4288, 0.0564, 0.6796], ["O", 0.708, 0.0344, 0.9118], ["Al", 0.9929, 0.1593, 0.6435], ["O", 0.3357, 0.1556, 0.6323], ["La", 0.6789, 0.4666, 0.9246], ["N", 0.4981, 0.1615, 0.7989], ["Al", 0.0653, 0.0859, 0.8237], ["Al", 0.4465, 0.6211, 0.9378], ["Al", 0.4663, 0.1141, 0.7147], ["O", 0.4606, 0.1783, 0.9135], ["O", 0.3827, 0.7071, 0.9614], ["O", 0.0123, 0.4594, 0.8449], ["Al", 0.7152, 0.8757, 0.9024], ["O", 0.1837, 0.8041, 0.9604], ["Al", 0.1785, 0.3594, 0.9243], ["N", 0.7269, 0.528, 0.7872], ["O", 0.1066, 0.8809, 0.7279], ["N", 0.4644, 0.9969, 0.7433], ["O", 0.6408, 0.9166, 0.6763], ["O", 0.5902, 0.7595, 0.6272], ["La", 0.7868, 0.7982, 0.6546], ["O", 0.7246, 0.8531, 0.8668], ["Al", 0.6213, 0.3574, 0.8016], ["O", 0.9034, 0.1485, 0.8715], ["O", 0.9734, 0.999, 0.6313], ["La", 0.4202, 0.7789, 0.6527], ["Al", 0.7782, 0.0079, 0.8479], ["Al", 0.8015, 0.6433, 0.8196], ["Al", 0.694, 0.5956, 0.7098], ["Al", 0.382, 0.1935, 0.8245], ["O", 0.192, 0.5323, 0.799], ["N", 0.2233, 0.8459, 0.6342], ["O", 0.5075, 0.0077, 0.6302], ["O", 0.1757, 0.4907, 0.6836], ["O", 0.5679, 0.72, 0.9118], ["N", 0.2035, 0.0428, 0.7787], ["Al", 0.1902, 0.6685, 0.7809], ["Al", 0.8653, 0.8554, 0.9495], ["O", 0.3798, 0.7589, 0.7], ["O", 0.0045, 0.3211, 0.9165], ["N", 0.2975, 0.8454, 0.8], ["N", 0.8628, 0.6909, 0.9583], ["O", 0.4778, 0.3761, 0.8171], ["Al", 0.0295, 0.4928, 0.667], ["Al", 0.0557, 0.7412, 0.6515], ["O", 0.0531, 0.1466, 0.7404], ["O", 0.0097, 0.6635, 0.9089], ["O", 0.7498, 0.3213, 0.816], ["O", 0.3691, 0.1867, 0.7248], ["Al", 0.1291, 0.4079, 0.8264], ["Al", 0.6835, 0.0279, 0.9491], ["Al", 0.0006, 0.7348, 0.7065], ["O", 0.2528, 0.672, 0.745], ["O", 0.5054, 0.431, 0.8932], ["Al", 0.1745, 0.1473, 0.9472], ["O", 0.3485, 0.8349, 0.9096], ["O", 0.7777, 0.3174, 0.9216], ["O", 0.8435, 0.4068, 0.6756], ["Al", 0.4781, 0.156, 0.9492], ["O", 0.8276, 0.1826, 0.964], ["O", 0.3153, 0.3539, 0.7579], ["Al", 0.3604, 0.0239, 0.644], ["Al", 0.3723, 0.0147, 0.7771], ["La", 0.5069, 0.5953, 0.8612], ["O", 0.5494, 0.5092, 0.7313], ["La", 0.4647, 0.0112, 0.877], ["Al", 0.3926, 0.3562, 0.725], ["La", 0.1889, 0.6207, 0.8803], ["O", 0.2004, 0.8464, 0.8595], ["O", 0.1697, 0.3015, 0.9605], ["O", 0.7359, 0.2627, 0.87], ["O", 0.047, 0.5339, 0.632], ["Al", 0.686, 0.8855, 0.7101], ["La", 0.6917, 0.152, 0.6625], ["N", 0.21, 0.3839, 0.8588], ["N", 0.2018, 0.2144, 0.9098], ["Al", 0.9086, 0.343, 0.9444], ["N", 0.0848, 0.6584, 0.6862], ["O", 0.6747, 0.3309, 0.632], ["O", 0.7225, 0.1126, 0.7774], ["O", 0.3847, 0.1679, 0.8608]]}, "structure_after_r2scan": {"lattice_angstrom": [[9.567, 5.524, 0.0], [-9.567, 5.524, 0.0], [0.0, 0.0, 47.362]], "sites_fractional": [["Ga", 0.0027, 0.499, 0.5935], ["Ga", 0.1744, 0.8343, 0.5945], ["Ga", 0.9971, 0.9963, 0.5924], ["Ga", 0.1665, 0.3318, 0.5959], ["Ga", 0.3266, 0.6614, 0.5932], ["Ga", 0.3276, 0.1656, 0.5935], ["Ga", 0.5013, 0.5008, 0.5856], ["Ga", 0.6549, 0.8252, 0.5908], ["Ga", 0.4992, 1.0, 0.5899], ["Ga", 0.6666, 0.3316, 0.5925], ["Ga", 0.8437, 0.6622, 0.594], ["Ga", 0.8325, 0.1643, 0.5903], ["N", 0.1627, 0.6654, 0.5782], ["N", 0.3339, 0.0026, 0.5783], ["N", 0.1628, 0.1649, 0.5793], ["N", 0.3314, 0.4954, 0.5788], ["N", 0.495, 0.8324, 0.5773], ["N", 0.4987, 0.3312, 0.5793], ["N", 0.6735, 0.665, 0.579], ["N", 0.827, 0.9927, 0.5786], ["N", 0.6667, 0.1668, 0.5785], ["N", 0.8339, 0.4948, 0.5788], ["N", 0.0041, 0.8332, 0.5799], ["N", 0.0012, 0.3325, 0.5793], ["Ga", 0.1658, 0.6669, 0.5378], ["Ga", 0.3322, 0.9996, 0.5377], ["Ga", 0.1662, 0.167, 0.5384], ["Ga", 0.3307, 0.4991, 0.5372], ["Ga", 0.4987, 0.833, 0.5369], ["Ga", 0.4995, 0.331, 0.5373], ["Ga", 0.6699, 0.6679, 0.5371], ["Ga", 0.833, 0.9991, 0.5375], ["Ga", 0.6668, 0.1668, 0.5373], ["Ga", 0.8344, 0.4997, 0.538], ["Ga", 0.0014, 0.8335, 0.5385], ["Ga", 0.0011, 0.3345, 0.5382], ["N", 0.0, 0.5, 0.5241], ["N", 0.1667, 0.8333, 0.5241], ["N", 0.0, 0.0, 0.5241], ["N", 0.1667, 0.3333, 0.5241], ["N", 0.3333, 0.6667, 0.5241], ["N", 0.3333, 0.1667, 0.5241], ["N", 0.5, 0.5, 0.5241], ["N", 0.6667, 0.8333, 0.5241], ["N", 0.5, 0.0, 0.5241], ["N", 0.6667, 0.3333, 0.5241], ["N", 0.8333, 0.6667, 0.5241], ["N", 0.8333, 0.1667, 0.5241], ["Ga", 0.0, 0.5, 0.4827], ["Ga", 0.1667, 0.8333, 0.4827], ["Ga", 0.0, 0.0, 0.4827], ["Ga", 0.1667, 0.3333, 0.4827], ["Ga", 0.3333, 0.6667, 0.4827], ["Ga", 0.3333, 0.1667, 0.4827], ["Ga", 0.5, 0.5, 0.4827], ["Ga", 0.6667, 0.8333, 0.4827], ["Ga", 0.5, 0.0, 0.4827], ["Ga", 0.6667, 0.3333, 0.4827], ["Ga", 0.8333, 0.6667, 0.4827], ["Ga", 0.8333, 0.1667, 0.4827], ["N", 0.1667, 0.6667, 0.4692], ["N", 0.3333, 1.0, 0.4692], ["N", 0.1667, 0.1667, 0.4692], ["N", 0.3333, 0.5, 0.4692], ["N", 0.5, 0.8333, 0.4692], ["N", 0.5, 0.3333, 0.4692], ["N", 0.6667, 0.6667, 0.4692], ["N", 0.8333, 1.0, 0.4692], ["N", 0.6667, 0.1667, 0.4692], ["N", 0.8333, 0.5, 0.4692], ["N", 0.0, 0.8333, 0.4692], ["N", 1.0, 0.3333, 0.4692], ["Ga", 0.1667, 0.6667, 0.4279], ["Ga", 0.3333, 1.0, 0.4279], ["Ga", 0.1667, 0.1667, 0.4279], ["Ga", 0.3333, 0.5, 0.4279], ["Ga", 0.5, 0.8333, 0.4279], ["Ga", 0.5, 0.3333, 0.4279], ["Ga", 0.6667, 0.6667, 0.4279], ["Ga", 0.8333, 1.0, 0.4279], ["Ga", 0.6667, 0.1667, 0.4279], ["Ga", 0.8333, 0.5, 0.4279], ["Ga", 0.0, 0.8333, 0.4279], ["Ga", 1.0, 0.3333, 0.4279], ["N", 0.0, 0.5, 0.4144], ["N", 0.1667, 0.8333, 0.4144], ["N", 0.0, 0.0, 0.4144], ["N", 0.1667, 0.3333, 0.4144], ["N", 0.3333, 0.6667, 0.4144], ["N", 0.3333, 0.1667, 0.4144], ["N", 0.5, 0.5, 0.4144], ["N", 0.6667, 0.8333, 0.4144], ["N", 0.5, 0.0, 0.4144], ["N", 0.6667, 0.3333, 0.4144], ["N", 0.8333, 0.6667, 0.4144], ["N", 0.8333, 0.1667, 0.4144], ["Ga", 0.0, 0.5, 0.3731], ["Ga", 0.1667, 0.8333, 0.3731], ["Ga", 0.0, 0.0, 0.3731], ["Ga", 0.1667, 0.3333, 0.3731], ["Ga", 0.3333, 0.6667, 0.3731], ["Ga", 0.3333, 0.1667, 0.3731], ["Ga", 0.5, 0.5, 0.3731], ["Ga", 0.6667, 0.8333, 0.3731], ["Ga", 0.5, 0.0, 0.3731], ["Ga", 0.6667, 0.3333, 0.3731], ["Ga", 0.8333, 0.6667, 0.3731], ["Ga", 0.8333, 0.1667, 0.3731], ["N", 0.1667, 0.6667, 0.3595], ["N", 0.3333, 1.0, 0.3595], ["N", 0.1667, 0.1667, 0.3595], ["N", 0.3333, 0.5, 0.3595], ["N", 0.5, 0.8333, 0.3595], ["N", 0.5, 0.3333, 0.3595], ["N", 0.6667, 0.6667, 0.3595], ["N", 0.8333, 1.0, 0.3595], ["N", 0.6667, 0.1667, 0.3595], ["N", 0.8333, 0.5, 0.3595], ["N", 0.0, 0.8333, 0.3595], ["N", 1.0, 0.3333, 0.3595], ["H", 0.3333, 1.0, 0.338], ["H", 0.1667, 0.1667, 0.338], ["H", 0.3333, 0.5, 0.338], ["H", 0.5, 0.8333, 0.338], ["H", 0.6667, 0.6667, 0.338], ["H", 0.6667, 0.1667, 0.338], ["H", 0.8333, 0.5, 0.338], ["H", 0.0, 0.8333, 0.338], ["H", 1.0, 0.3333, 0.338], ["Ga", 0.9997, 0.5031, 0.0014], ["Ga", 0.1679, 0.8334, 0.0004], ["Ga", 0.0036, 0.0019, 0.0027], ["Ga", 0.1682, 0.3339, 0.9998], ["Ga", 0.3384, 0.67, 0.0005], ["Ga", 0.332, 0.1674, 0.0028], ["Ga", 0.5001, 0.5033, 0.997], ["Ga", 0.6705, 0.8381, 0.0012], ["Ga", 0.5004, 0.0016, 0.0007], ["Ga", 0.66, 0.3326, 0.0009], ["Ga", 0.8334, 0.667, 0.9983], ["Ga", 0.8342, 0.1705, 0.0031], ["N", 0.1693, 0.6672, 0.0135], ["N", 0.333, 0.9994, 0.014], ["N", 0.167, 0.1694, 0.0145], ["N", 0.3335, 0.5011, 0.0124], ["N", 0.5038, 0.8368, 0.014], ["N", 0.4962, 0.338, 0.0139], ["N", 0.6672, 0.6687, 0.0124], ["N", 0.8373, 0.0043, 0.0145], ["N", 0.6652, 0.1686, 0.0145], ["N", 0.8301, 0.4993, 0.0132], ["N", 0.0023, 0.8333, 0.0138], ["N", 0.0035, 0.3375, 0.0131], ["Ga", 0.1674, 0.6669, 0.0551], ["Ga", 0.3332, 0.9994, 0.0554], ["Ga", 0.1667, 0.1673, 0.0557], ["Ga", 0.3341, 0.5001, 0.0544], ["Ga", 0.5007, 0.834, 0.0553], ["Ga", 0.4998, 0.3351, 0.0551], ["Ga", 0.6666, 0.6662, 0.0543], ["Ga", 0.8336, 0.0001, 0.0558], ["Ga", 0.6658, 0.167, 0.0555], ["Ga", 0.8324, 0.5002, 0.0548], ["Ga", 0.0001, 0.8325, 0.0551], ["Ga", 0.0013, 0.3344, 0.0552], ["N", 0.0, 0.5, 0.0684], ["N", 0.1667, 0.8333, 0.0684], ["N", 0.0, 0.0, 0.0684], ["N", 0.1667, 0.3333, 0.0684], ["N", 0.3333, 0.6667, 0.0684], ["N", 0.3333, 0.1667, 0.0684], ["N", 0.5, 0.5, 0.0684], ["N", 0.6667, 0.8333, 0.0684], ["N", 0.5, 0.0, 0.0684], ["N", 0.6667, 0.3333, 0.0684], ["N", 0.8333, 0.6667, 0.0684], ["N", 0.8333, 0.1667, 0.0684], ["Ga", 0.0, 0.5, 0.1097], ["Ga", 0.1667, 0.8333, 0.1097], ["Ga", 0.0, 0.0, 0.1097], ["Ga", 0.1667, 0.3333, 0.1097], ["Ga", 0.3333, 0.6667, 0.1097], ["Ga", 0.3333, 0.1667, 0.1097], ["Ga", 0.5, 0.5, 0.1097], ["Ga", 0.6667, 0.8333, 0.1097], ["Ga", 0.5, 0.0, 0.1097], ["Ga", 0.6667, 0.3333, 0.1097], ["Ga", 0.8333, 0.6667, 0.1097], ["Ga", 0.8333, 0.1667, 0.1097], ["N", 0.1667, 0.6667, 0.1232], ["N", 0.3333, 1.0, 0.1232], ["N", 0.1667, 0.1667, 0.1232], ["N", 0.3333, 0.5, 0.1232], ["N", 0.5, 0.8333, 0.1232], ["N", 0.5, 0.3333, 0.1232], ["N", 0.6667, 0.6667, 0.1232], ["N", 0.8333, 1.0, 0.1232], ["N", 0.6667, 0.1667, 0.1232], ["N", 0.8333, 0.5, 0.1232], ["N", 0.0, 0.8333, 0.1232], ["N", 1.0, 0.3333, 0.1232], ["Ga", 0.1667, 0.6667, 0.1645], ["Ga", 0.3333, 1.0, 0.1645], ["Ga", 0.1667, 0.1667, 0.1645], ["Ga", 0.3333, 0.5, 0.1645], ["Ga", 0.5, 0.8333, 0.1645], ["Ga", 0.5, 0.3333, 0.1645], ["Ga", 0.6667, 0.6667, 0.1645], ["Ga", 0.8333, 1.0, 0.1645], ["Ga", 0.6667, 0.1667, 0.1645], ["Ga", 0.8333, 0.5, 0.1645], ["Ga", 0.0, 0.8333, 0.1645], ["Ga", 1.0, 0.3333, 0.1645], ["N", 0.0, 0.5, 0.178], ["N", 0.1667, 0.8333, 0.178], ["N", 0.0, 0.0, 0.178], ["N", 0.1667, 0.3333, 0.178], ["N", 0.3333, 0.6667, 0.178], ["N", 0.3333, 0.1667, 0.178], ["N", 0.5, 0.5, 0.178], ["N", 0.6667, 0.8333, 0.178], ["N", 0.5, 0.0, 0.178], ["N", 0.6667, 0.3333, 0.178], ["N", 0.8333, 0.6667, 0.178], ["N", 0.8333, 0.1667, 0.178], ["Ga", 0.0, 0.5, 0.2193], ["Ga", 0.1667, 0.8333, 0.2193], ["Ga", 0.0, 0.0, 0.2193], ["Ga", 0.1667, 0.3333, 0.2193], ["Ga", 0.3333, 0.6667, 0.2193], ["Ga", 0.3333, 0.1667, 0.2193], ["Ga", 0.5, 0.5, 0.2193], ["Ga", 0.6667, 0.8333, 0.2193], ["Ga", 0.5, 0.0, 0.2193], ["Ga", 0.6667, 0.3333, 0.2193], ["Ga", 0.8333, 0.6667, 0.2193], ["Ga", 0.8333, 0.1667, 0.2193], ["N", 0.1667, 0.6667, 0.2329], ["N", 0.3333, 1.0, 0.2329], ["N", 0.1667, 0.1667, 0.2329], ["N", 0.3333, 0.5, 0.2329], ["N", 0.5, 0.8333, 0.2329], ["N", 0.5, 0.3333, 0.2329], ["N", 0.6667, 0.6667, 0.2329], ["N", 0.8333, 1.0, 0.2329], ["N", 0.6667, 0.1667, 0.2329], ["N", 0.8333, 0.5, 0.2329], ["N", 0.0, 0.8333, 0.2329], ["N", 1.0, 0.3333, 0.2329], ["H", 0.3333, 1.0, 0.2544], ["H", 0.1667, 0.1667, 0.2544], ["H", 0.3333, 0.5, 0.2544], ["H", 0.5, 0.8333, 0.2544], ["H", 0.6667, 0.6667, 0.2544], ["H", 0.6667, 0.1667, 0.2544], ["H", 0.8333, 0.5, 0.2544], ["H", 0.0, 0.8333, 0.2544], ["H", 1.0, 0.3333, 0.2544], ["Al", 0.4045, 0.8085, 0.7363], ["Al", 0.7491, 0.4828, 0.6516], ["O", 0.7139, 0.8879, 0.9616], ["Al", 0.3639, 0.2454, 0.8926], ["Al", 0.1729, 0.3438, 0.6717], ["O", 0.2827, 0.5261, 0.9175], ["O", 0.7366, 0.7693, 0.7059], ["O", 0.8575, 0.875, 0.9137], ["O", 0.3705, 0.7213, 0.8522], ["Al", 0.8093, 0.2133, 0.8947], ["N", 0.4986, 0.0025, 0.9593], ["La", 0.1404, 0.0679, 0.6953], ["O", 0.0144, 0.0022, 0.9624], ["N", 0.1827, 0.0386, 0.8117], ["O", 0.9257, 0.3422, 0.7257], ["Al", 0.1495, 0.1988, 0.7695], ["Al", 0.0448, 0.8676, 0.7632], ["O", 0.6429, 0.231, 0.7197], ["Al", 0.6294, 0.1288, 0.809], ["Al", 0.4241, 0.8161, 0.8197], ["Al", 0.0823, 0.2069, 0.8755], ["O", 0.5604, 0.8063, 0.7406], ["O", 0.8651, 0.0036, 0.8197], ["O", 0.474, 0.7392, 0.7935], ["O", 0.6079, 0.3096, 0.9631], ["O", 0.9841, 0.5045, 0.961], ["O", 0.6485, 0.6754, 0.8221], ["N", 0.5919, 0.9833, 0.8326], ["O", 0.7792, 0.5366, 0.8529], ["La", 0.9649, 0.8103, 0.8756], ["Al", 0.9406, 0.1928, 0.7187], ["O", 0.0254, 0.6943, 0.7727], ["O", 0.9918, 0.8356, 0.6774], ["Al", 0.8415, 0.6186, 0.763], ["La", 0.4807, 0.5395, 0.7812], ["La", 0.7162, 0.8867, 0.7834], ["N", 0.8282, 0.5722, 0.7249], ["Al", 0.0057, 0.6715, 0.9457], ["Al", 0.649, 0.1028, 0.7439], ["O", 0.0974, 0.2359, 0.8035], ["Al", 0.8072, 0.39, 0.8488], ["O", 0.6591, 0.5317, 0.6751], ["O", 0.3121, 0.1398, 0.963], ["O", 0.2907, 0.3328, 0.6937], ["Al", 0.3421, 0.8324, 0.9457], ["O", 0.8624, 0.795, 0.7661], ["O", 0.8302, 0.153, 0.6298], ["N", 0.9956, 0.1757, 0.6826], ["Al", 0.1902, 0.6252, 0.7076], ["N", 0.1444, 0.3124, 0.6347], ["O", 0.7594, 0.0546, 0.7248], ["Al", 0.8122, 0.3988, 0.7147], ["N", 0.8621, 0.6527, 0.6338], ["O", 0.0623, 0.0532, 0.8596], ["O", 0.9599, 0.7706, 0.8249], ["O", 0.4985, 0.5216, 0.9582], ["Al", 0.1491, 0.8559, 0.8235], ["O", 0.4133, 0.0535, 0.6799], ["O", 0.6972, 0.0283, 0.9122], ["Al", 0.9806, 0.1545, 0.6434], ["O", 0.3298, 0.1562, 0.6318], ["La", 0.6696, 0.4648, 0.9236], ["N", 0.4772, 0.1527, 0.7996], ["Al", 0.0456, 0.0793, 0.8238], ["Al", 0.4363, 0.6141, 0.9378], ["Al", 0.4505, 0.1097, 0.715], ["O", 0.4488, 0.1722, 0.9134], ["O", 0.3738, 0.7022, 0.9613], ["O", 0.9854, 0.4393, 0.8475], ["Al", 0.703, 0.8694, 0.9026], ["O", 0.1751, 0.8002, 0.9605], ["Al", 0.1687, 0.354, 0.9243], ["N", 0.7097, 0.519, 0.7881], ["O", 0.0909, 0.8771, 0.7281], ["N", 0.4469, 0.9914, 0.7437], ["O", 0.63, 0.9162, 0.6772], ["O", 0.5904, 0.7648, 0.6273], ["La", 0.7739, 0.7966, 0.6551], ["O", 0.7078, 0.8472, 0.867], ["Al", 0.6018, 0.3478, 0.8024], ["O", 0.888, 0.1425, 0.8713], ["O", 0.9647, 0.9955, 0.6314], ["La", 0.4088, 0.7757, 0.6525], ["Al", 0.759, 0.0003, 0.8478], ["Al", 0.7805, 0.6296, 0.8211], ["Al", 0.6777, 0.5882, 0.7098], ["Al", 0.3598, 0.1841, 0.8246], ["O", 0.1584, 0.5248, 0.8005], ["N", 0.2084, 0.8457, 0.6346], ["O", 0.4962, 0.0065, 0.6302], ["O", 0.1578, 0.485, 0.684], ["O", 0.5601, 0.7126, 0.9126], ["N", 0.1844, 0.0375, 0.7788], ["Al", 0.1678, 0.6617, 0.7809], ["Al", 0.8572, 0.8532, 0.9495], ["O", 0.364, 0.7513, 0.7008], ["O", 0.996, 0.3162, 0.9162], ["N", 0.2798, 0.8384, 0.8001], ["N", 0.855, 0.6889, 0.9585], ["O", 0.4578, 0.3671, 0.8174], ["Al", 0.0145, 0.4897, 0.6669], ["Al", 0.0413, 0.7392, 0.6517], ["O", 0.036, 0.1385, 0.7406], ["O", 0.9942, 0.6569, 0.9091], ["O", 0.7295, 0.3104, 0.8166], ["O", 0.3531, 0.1821, 0.7254], ["Al", 0.1054, 0.3969, 0.8266], ["Al", 0.6749, 0.0238, 0.9493], ["Al", 0.9849, 0.7299, 0.7069], ["O", 0.2316, 0.6658, 0.7454], ["O", 0.4921, 0.4245, 0.8935], ["Al", 0.1677, 0.1443, 0.947], ["O", 0.3356, 0.8292, 0.9096], ["O", 0.7728, 0.3189, 0.9202], ["O", 0.8292, 0.4025, 0.6764], ["Al", 0.4706, 0.1524, 0.9489], ["O", 0.8184, 0.1813, 0.9637], ["O", 0.2961, 0.3503, 0.7581], ["Al", 0.349, 0.0218, 0.6439], ["Al", 0.3532, 0.0078, 0.7769], ["La", 0.4852, 0.5851, 0.8606], ["O", 0.5331, 0.5014, 0.7317], ["La", 0.4471, 0.0028, 0.8759], ["Al", 0.3742, 0.3504, 0.7253], ["La", 0.1698, 0.6093, 0.8804], ["O", 0.1836, 0.84, 0.8593], ["O", 0.1631, 0.2979, 0.9606], ["O", 0.706, 0.2396, 0.8701], ["O", 0.0232, 0.5246, 0.632], ["Al", 0.6678, 0.879, 0.7108], ["La", 0.6787, 0.1485, 0.6621], ["N", 0.1957, 0.3797, 0.8584], ["N", 0.19, 0.2083, 0.9097], ["Al", 0.9004, 0.3407, 0.9436], ["N", 0.0682, 0.6539, 0.6864], ["O", 0.6671, 0.3298, 0.6316], ["O", 0.7019, 0.1031, 0.778], ["O", 0.3671, 0.1607, 0.861]]}, "definitions": "The barrier for holes is the channel's valence edge less the insulator's, and that for electrons is the insulator's conduction edge less the channel's. By our own rule, the glass's valence edge passes over one filled level for every 20 anions, which in oxides usually puts it 0.2 to 0.7 eV under the highest, and with nitrogen can put it further. Its conduction edge passes over up to as many empty levels that are spread over fewer than ten atoms.", "run_times": ["r²SCAN and HSE06 on the channel's crystal (4 atoms): 11 s on 16 vCPUs (Intel Xeon).", "melt, quench and vibrations of the glass with PET-MAD, 6 runs (118 atoms): 2,097 to 2,229 s each on 4 vCPUs (AMD EPYC).", "r²SCAN relaxation of the glass in the DFT code, 6 runs (118 atoms): 132 to 334 s each on 16 vCPUs (Intel Xeon).", "levels of the glass in the DFT code, once with HSE06 and twice with dielectric-dependent PBE0, 6 runs (118 atoms): 230 to 458 s each on 16 vCPUs (AMD EPYC, Intel Xeon).", "melt and quench of the insulator on the channel with PET-MAD, 10 runs (306 atoms): 1,052 to 4,009 s each on 16 vCPUs (AMD EPYC, Intel Xeon).", "r²SCAN relaxation of the stack in the DFT code, 10 runs (396 atoms): 361 to 1,203 s each on 16 vCPUs (AMD EPYC, Intel Xeon)."]}